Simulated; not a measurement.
{"formula": "KFe2PdI8", "space_group": "P-1", "property": "Bader charges", "method": {"name": "r²SCAN+U+rVV10 (U = 2.5 eV on Fe), with Bader's analysis of the density", "program": "our DFT code", "known_error": "In our tests on over 100 crystals, our DFT code's and VASP's mean charges of an element differed by 0.01 e in the median, and by about 0.3 e at most, in perchlorates, where our DFT code's match a calculation with all the electrons."}, "notes": ["Sites are numbered by element in the order of the structure's list, and are given only where an element's atoms differ by 0.05 e or more.", "A Bader charge is not an oxidation state: in a salt it's usually smaller, and in an alloy it also counts how the atoms share the space.", "Our own script averages the atoms' charges, and gives any maximum of the density on a bond between two like atoms of a non-metal or metalloid to those atoms.", "The values leave out spin–orbit coupling.", "The remaining notes are on the crystal's structure and ground state.", "r²SCAN+U+rVV10 can choose the wrong magnetic order, or give one to a crystal that really has none.", "With a U, an order of the d orbitals can distort a crystal far more than it really does."], "caution": "The crystal's structure or ground state is in some doubt; see the notes after the results.", "structure": {"cell": {"a": 6.93, "b": 7.02, "c": 9.703, "alpha": 82.15, "beta": 86.26, "gamma": 70.82}, "sites": [["K", "1a", 0, 0, 0], ["Fe", "2i", 0.3806, 0.3712, 0.2847], ["Pd", "1b", 0, 0, 0.5], ["I", "2i", 0.2042, 0.7256, 0.7083], ["I", "2i", 0.2408, 0.2243, 0.5254], ["I", "2i", 0.2807, 0.7696, 0.2952], ["I", "2i", 0.3167, 0.2994, 0.0402]], "relaxed_in": "r²SCAN+U+rVV10 (U = 2.5 eV on Fe)", "starting_structure": "a calculated one from the Alexandria database"}, "values": {"mean_charges_e": {"K": 0.85, "Fe": 1.02, "Pd": 0.31, "I": -0.4}, "charges_of_unlike_sites_e": {"I1": -0.32, "I2": -0.29, "I3": -0.42, "I4": -0.57}, "mean_basin_volumes_Å3": {"K": 23.9, "Fe": 15.9, "Pd": 17.6, "I": 45.5}}, "ground_state": {"method": "r²SCAN+U+rVV10", "program": "our DFT code", "energy_above_hull_meV_per_atom": 85, "magnetic_order": "antiferromagnetic"}, "notes_on_the_results": {"notes": ["The remaining notes are on the crystal's structure and ground state.", "The crystal's relaxation began in space group C2/m with 12 atoms in the primitive cell, and didn't keep that symmetry.", "The crystal has moments on Pd, which has no U, and in our tests on such compounds the gap in r²SCAN+U+rVV10 was typically a third of HSE06's."]}, "run_times": {"this_property": ["Our DFT code, r²SCAN+U+rVV10 single point with Bader charges (24 atoms, 48 k-points, spin-polarised): 4.8 min on 16 vCPUs (Intel Xeon)."]}}